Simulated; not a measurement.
{"formula": "Ta3N5", "space_group": "Cmcm", "property": "the gap, split-off energies, and Rashba and valley splittings of an insulator", "method": {"name": "a study of the band edges with spin–orbit coupling, starting from the crystal as relaxed in r²SCAN", "program": "dft", "settings": {"functional": "r2SCAN"}, "run_in": "r²SCAN with spin–orbit coupling", "as_run": ["The DFT code calculated the crystal again in r²SCAN with spin–orbit coupling, self-consistently and with no atom moved."], "in_general": "The DFT code finds the band edges self-consistently with spin–orbit coupling, on the ground state's structure. A Rashba or other linear coefficient is half the slope at which the spins' branches part, from where time reversal joins them. In r²SCAN, split-off energies lie typically 5% under the measurements in Carrier and Wei (arXiv:cond-mat/0403409). One giant Rashba splitting matches Sakano's photoemission (arXiv:1205.3005). The gaps are too narrow. The DFT code gives the levels and spins. Our own scripts take their differences and slopes, and take the crystal field out of a split-off energy by Hopfield's model."}, "notes": ["The DFT code calculated the crystal again in r²SCAN with spin–orbit coupling, self-consistently and with no atom moved.", "The crystal has an inversion, which with time reversal keeps every level twofold, so no band's spins are split."], "structure": {"cell": {"a": 3.873, "b": 10.261, "c": 10.296}, "sites": [["Ta", "4c", 0, 0.1968, 0.25], ["Ta", "8f", 0, 0.1333, 0.56], ["N", "4c", 0, 0.763, 0.25], ["N", "8f", 0, 0.047, 0.1188], ["N", "8f", 0, 0.3079, 0.0741]], "relaxed_in": "r²SCAN", "starting_structure": "a measured one from the Crystallography Open Database"}, "values": {"band_gap_with_spin–orbit_coupling_in_r²SCAN_in_eV": 1.61, "split-off_energy_of_the_valence_edge_in_r²SCAN_in_eV": null, "spin_splitting_at_the_valence_edge_in_r²SCAN_in_meV": 0, "linear_coefficient_of_the_valence_edge's_spin_splitting_in_r²SCAN_in_eV_Å": 0, "share_of_Rashba's_pattern_in_the_valence_edge's_spins_in_r²SCAN_in_%": 0, "share_of_the_valence_edge's_spins_on_one_axis_in_r²SCAN_in_%": null, "overall_share_of_the_valence_edge's_spins_on_one_axis_in_r²SCAN_in_%": null, "split-off_energy_of_the_conduction_edge_in_r²SCAN_in_eV": null, "spin_splitting_at_the_conduction_edge_in_r²SCAN_in_meV": 0, "linear_coefficient_of_the_conduction_edge's_spin_splitting_in_r²SCAN_in_eV_Å": 0, "share_of_Rashba's_pattern_in_the_conduction_edge's_spins_in_r²SCAN_in_%": 0, "share_of_the_conduction_edge's_spins_on_one_axis_in_r²SCAN_in_%": null, "overall_share_of_the_conduction_edge's_spins_on_one_axis_in_r²SCAN_in_%": null, "valley_splitting_of_the_valence_edge_in_r²SCAN_in_meV": 0}, "notes_on_the_results": {"notes": ["Band gap with the coupling: 1.61 eV, indirect, from a point near k = (0.28, 0, 0) to the zone-boundary point k = (0, 1, 0), against 1.60 eV without it. Here k is in the reciprocal axes of the conventional cell.", "Without the coupling, neither edge is a threefold level that lies clear of the other bands, so no split-off energy is given."]}, "run_times": {"this_calculation": ["r²SCAN+SOC single point with band energies (16 atoms, 48 k-points, with a search for the band edges over many further k-points): 2.3 min on 16 vCPUs (Intel Xeon)."]}}